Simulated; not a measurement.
{"formula": "NbFeAl", "space_group": "Amm2", "property": "Bader charges", "method": {"name": "r²SCAN, with Bader's analysis of the density", "program": "our DFT code", "known_error": "In our tests on over 100 crystals, our DFT code's and VASP's mean charges of an element differed by 0.01 e in the median, and by about 0.3 e at most, in perchlorates, where our DFT code's match a calculation with all the electrons."}, "notes": ["Sites are numbered by element in the order of the structure's list, and are given only where an element's atoms differ by 0.05 e or more.", "A Bader charge is not an oxidation state: in a salt it's usually smaller, and in an alloy it also counts how the atoms share the space.", "Our own script averages the atoms' charges, and gives any maximum of the density on a bond between two like atoms of a non-metal or metalloid to those atoms.", "Electrons between the atoms, as in an electride, count as an atom's unless the density has a maximum there.", "The remaining notes are on the crystal's structure and ground state.", "r²SCAN puts the magnetic metals Cr, Fe and Co too low in energy beside many of their compounds, so one that has been made can seem unstable, most of all where that element is among its competing phases.", "r²SCAN can give a metal moments that are too large, or that the real one lacks, and can choose the wrong order."], "structure": {"cell": {"a": 8.182, "b": 4.982, "c": 8.55}, "sites": [["Nb", "4c", 0.1846, 0, 0], ["Nb", "4c", 0.3086, 0, 0.3312], ["Fe", "2a", 0, 0, 0.4962], ["Fe", "2b", 0.5, 0, 0.8306], ["Fe", "4d", 0, 0.2401, 0.2546], ["Al", "4c", 0.2423, 0, 0.6717], ["Al", "4e", 0.5, 0.244, 0.0761]], "relaxed_in": "r²SCAN", "starting_structure": "a calculated one from the Materials Project"}, "values": {"mean_charges_e": {"Nb": 0.62, "Fe": -1.47, "Al": 0.85}, "charges_of_unlike_sites_e": {"Nb1": 0.67, "Nb2": 0.58, "Fe1": -0.79, "Fe2": -3.37, "Fe3": -0.86, "Al1": 0.94, "Al2": 0.75}, "mean_basin_volumes_Å3": {"Nb": 16.3, "Fe": 17.4, "Al": 9.9}}, "ground_state": {"method": "r²SCAN", "program": "our DFT code", "energy_above_hull_meV_per_atom": 3, "magnetic_order": "ferrimagnetic"}, "run_times": {"this_property": ["Our DFT code, r²SCAN single point with Bader charges (12 atoms, 480 k-points, spin-polarised): 90 s on 16 vCPUs (Intel Xeon)."]}}